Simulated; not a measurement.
{"formula": "Na6InF12", "space_group": "R-3", "property": "band gap", "method": {"name": "HSE06, without phonons or spin–orbit coupling", "program": "dft", "known_error": "We have no test on such magnets, and in our tests on 44 magnetic insulators of 3d metals HSE06 missed the measured gap by 0.7 eV on average."}, "notes": ["HSE06 with spin–orbit coupling isn't set up here for magnets.", "Spin–orbit coupling, which is left out, may change this gap.", "Coordinates of k are in the reciprocal axes of the conventional cell.", "The remaining notes are on the crystal's structure and ground state.", "r²SCAN can choose the wrong magnetic order, or give one to a crystal that really has none."], "values": {"band_gap_eV": 3.11, "gap_type": "direct", "valence_top_at": "zone-boundary point k = (0, 1, 0.5)", "conduction_bottom_at": "zone-boundary point k = (0, 1, 0.5)", "least_direct_gap_eV": 3.11, "band_gap_with_spin_orbit_eV": null, "sizes_of_the_largest_moments_within_atomic_spheres_μB": {"F": 0.49}}, "structure": {"cell": {"a": 9.989, "c": 9.146}, "sites": [["Na", "18f", 0.0572, 0.4725, 0.3221], ["In", "3a", 0, 0, 0], ["F", "18f", 0.0411, 0.1972, 0.8871], ["F", "18f", 0.081, 0.2477, 0.3891]], "relaxed_in": "r²SCAN", "starting_structure": "a calculated one from the Alexandria database"}, "ground_state": {"method": "r²SCAN", "program": "dft", "energy_above_hull_meV_per_atom": 31, "band_gap_eV": 1.37, "magnetic_order": "ferromagnetic"}, "notes_on_the_results": {"notes": ["Both edges belong to the minority spin."]}, "run_times": {"this_property": ["HSE06 single point with band energies (19 atoms, 54 k-points, bands at 2 k-points, spin-polarised): 69 s on 16 vCPUs (Intel Xeon)."]}}